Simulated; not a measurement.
{"formula": "ZrTiNb3", "space_group": "Cmcm", "property": "magnetic ground state among collinear orders", "method": {"name": "r²SCAN", "program": "dft", "known_error": "On metals with no moment on V to Ni or in an f shell in our tests, it told rightly whether a magnet has a net moment or is an antiferromagnet in 4 of 7, gave moments to 7 of 18 that have no magnetic order, and made weak magnets' moments several times too large. Its competing phases and elements may have used any of our builds. Put on one zero, their energies agreed within 0.13 meV per atom in nine of ten, but about one magnetic run in fifty ended in another state."}, "notes": ["The moments are spins alone, and a site's is that within a sphere whose radius is about 0.4 of its atom's shortest bond.", "A label such as Nb1 counts that element's sites, in the structure's order."], "caution": "Some of these results are doubtful; see the notes after them.", "structure": {"cell": {"a": 4.738, "b": 16.482, "c": 4.788}, "sites": [["Zr", "4c", 0, 0.0538, 0.25], ["Ti", "4c", 0, 0.2505, 0.25], ["Nb", "4c", 0, 0.4438, 0.25], ["Nb", "4c", 0, 0.6536, 0.25], ["Nb", "4c", 0, 0.8455, 0.25]], "relaxed_in": "r²SCAN", "starting_structure": "a calculated one from the Alexandria database"}, "values": {"magnetic_order": "antiferromagnetic", "kind_of_order_is_decided_in_this_method": true, "net_moment_μB_per_formula_unit": 0.0, "site_moments_μB": {"Zr": [0.05, -0.05], "Ti": [0.65, -0.65], "Nb1": [0.09, -0.09], "Nb2": [0.04, -0.04], "Nb3": [0.05, -0.05]}, "list_of_orders": [{"order": "the ground state's order (spins opposed in all of the Ti–Ti pairs at 3.36 Å)", "energy_meV_per_magnetic_atom": -8.6}, {"order": "no moments", "energy_meV_per_magnetic_atom": 0}]}, "ground_state": {"method": "r²SCAN", "program": "dft", "energy_above_hull_meV_per_atom": 109}, "notes_on_the_results": {"notes": ["By their coarse meshes of k-points, the list's energies can be several meV off.", "Spins are opposed in all of the Ti–Ti pairs at 3.37 Å and in none at 4.74 Å. The spins form alternating (001) layers, 2.4 Å apart. DFT often gives a metal weak moments that the real one lacks, so this one's may not be real.", "This is the lowest state found from 15 collinear starts. The list's distances and energies, per Ti, are from rougher runs with fewer k-points, on the structure relaxed from parallel spins. With the two compared states relaxed and with the full k-points, this state lies 10.7 meV per Ti below the state without moments."]}}